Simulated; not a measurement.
{"fragment": "H", "formula": "H", "face": "NiSi(010)", "about": "Part of a network of reactions for the thermal atomic layer deposition of NiSi on itself. The slab was cut from the crystal at rev-vdW-DF2's lattice (a = 5.156, b = 3.364, c = 5.600 Å), and is 6.7 Å thick, with its lowest 40% of atoms held and Ni and Si outermost. In rev-vdW-DF2 its surface energy is 16% above that of the lowest face that was tried, (111), at chemical potentials midway between those of the film's equilibria with its two neighbouring solids. In rev-vdW-DF2's tests of this slab with Cl, CO and an adatom, a finer k-mesh than the energies' moved an energy of adsorption by up to 0.01 eV (0.9%), a wider cell (where the site was the same) by 0.05 eV (3.9%), and more held layers by 0.03 eV (2.3%), where the percentages are of those energies' mean size. Large adsorbates in the wide cell also shift the top atoms sideways, by up to 0.5 Å, which those tests don't cover. ", "method": "Plane-wave PAW DFT. rev-vdW-DF2 made the structures and vibrations, from starts that learned potentials proposed, and r²SCAN+rVV10, optB88-vdW and RPBE are single points on those structures. optB88-vdW is close kin to rev-vdW-DF2, so their agreement shows little, and RPBE has no dispersion, so it binds large fragments too weakly. A star marks what is adsorbed. Each fragment is alone in its cell on a clean face, where a film that grows is crowded and rough. Energies are electronic, with no zero-point energy unless they say so. The slab is Ni40Si40, with its lowest 32 atoms held, in a cell of 1.16 nm² by 20 Å, with a dipole correction. Its k-mesh is 2×2 shifted for structures and 3×3 shifted for energies, which are extrapolated from a Gaussian smearing of 0.2 eV. Each energy had a search for lower electronic states. rev-vdW-DF2's also tested for a magnet, and the other methods have spin only where it found one. Free molecules and solids were relaxed in rev-vdW-DF2 too, in cells and meshes of their own, and each method has one cutoff for them and the slab. Atoms count as bonded within 1.22 times the sum of their covalent radii plus 0.1 Å, and hollows of different stacking aren't told apart. Wavenumbers are with the slab held still, so by the reduced mass the stretch of a bond to one of its atoms is too low, by up to about half where that atom is much the lighter.", "search": "The learned potential PET-MAD relaxed 32 starts, which were made by docking it at random sites. Another learned potential relaxed 48 more starts. DFT relaxed 2 of the proposed structures.", "known_errors": ["Against 9 binding energies of H, O and small molecules on Ru, Rh and Ir, derived from measurements, the mean absolute error was 0.33 eV (29% of the mean size) in rev-vdW-DF2, 0.49 (43%) in r²SCAN+rVV10, 0.33 (29%) in optB88-vdW and 0.29 (25%) in RPBE. In rev-vdW-DF2, all of them were too strong. RPBE's error is mostly that of NH₃ and two alkanes, which it binds too weakly or not at all. In rev-vdW-DF2, 7 differences between them of over 0.2 eV (0.61 on average) were 25% off, and 100% had the right sign. So rev-vdW-DF2 missed our pass mark (0.2 eV and 25%, with differences under 50% off and 85% right in sign). Trends between faces are barely tested. No measured case had a halogen, a precursor or a large ligand, or was on Mo or a compound.", "A random 75 early fragments were searched again, about three times as hard and from another seed. In rev-vdW-DF2 that found a state over 0.1 eV lower (3% of a mean formation energy) in 6 of them, by at most 0.8 eV. The larger ones among them had had about 50 to 65 starts on PET-MAD, where later ones have 112."], "formation_energy_eV": {"reaction": "0.5 H2(g) → H*", "rev-vdW-DF2": -0.45, "r²SCAN+rVV10": -0.61, "optB88-vdW": -0.45, "RPBE": -0.33, "range": "0.28 eV, 61% of their mean size (0.16 eV without RPBE)", "signs": "agree"}, "in_rev-vdW-DF2": {"bonded": "H to 1 Si", "bonds_to_the_slab_Å": {"H1–Si(s)": [1.51]}, "bader_charge_e": -0.63, "work_function_eV": {"clean": 5.01, "with_it": 5.01}, "largest_move_of_a_slab_atom_Å": 0.11, "wavenumbers_cm-1": "518 565 2013", "poses_and_their_eV_above_it_on_the_structures_mesh": [["H to 1 Si", 0.0], ["H to 2 Ni", 0.32]], "structure_Å": "H1 0.00 0.00 1.41; Si(s) 0.66 0.25 0.08"}, "run_times": ["a search for a fragment's poses with the learned potential PET-MAD (81 atoms): 85 s on 16 vCPUs (Intel Xeon).", "relaxations with a learned potential, and not DFT (81 atoms): 7 s on one shared H100.", "rev-vdW-DF2 relaxation of a slab, 3 runs (80 to 81 atoms): 35 to 42 s each on 16 vCPUs (AMD EPYC, Intel Xeon).", "rev-vdW-DF2 single point on a slab, with a search for lower electronic states, 3 runs (80 to 81 atoms): 25 to 341 s each on 16 vCPUs (AMD EPYC, Intel Xeon).", "r²SCAN+rVV10 single point on a slab, with a search for lower electronic states, 2 runs (80 to 81 atoms): 155 to 361 s each on 16 vCPUs (Intel Xeon).", "optB88-vdW single point on a slab, with a search for lower electronic states, 2 runs (80 to 81 atoms): 36 s each on 16 vCPUs (AMD EPYC).", "RPBE single point on a slab, with a search for lower electronic states, 2 runs (80 to 81 atoms): 29 to 33 s each on 16 vCPUs (AMD EPYC).", "rev-vdW-DF2 force constants of an adsorbate by finite differences in the DFT code (81 atoms): 66 s on 16 vCPUs (AMD EPYC)."]}